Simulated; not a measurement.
{"material": "amorphous SiO₂/largely crystalline HfO₂ with an oxide layer of 75% B and 25% Ce", "family": "dipole layers between amorphous silica and largely crystalline hafnia", "design": {"dopant": "B", "codopant": "Ce", "share": 25}, "added_cations_1e14_per_cm2": {"B": 5.44, "Ce": 1.81}, "method": "Learned potentials made this structure. NEP89 quenched the two films, and PET-MAD relaxed them, and then, with every mass set to 25 u, melted the middle of the stack at 5000 K, held it at 3200 K for 4.5 ps, cooled it to 1400 K in 9 ps and then to 100 K, and relaxed it. r²SCAN at 500 eV (PAW, Γ point, dipole correction) then relaxed it for up to 12 steps, towards 0.12 eV/Å. Atoms tagged 0 stayed where the potentials put them, and those tagged 2 moved as one body. The undoped stacks' and crystalline oxides' values were calculated beforehand in the DFT code, with the same PAW files. A threshold shift is the vacuum step of a blank, which is the same stack with a layer of HfO₂, less this stack's.", "check_against_measurements": "This method missed its check: for six elements, differences between mean shifts were 0.32 V off, where 0.25 was allowed and predicting no change gives 0.44. That supports a large change's direction, and not its size. The other quantities are unchecked. No measured shift was compared for B. No measured shift was compared for Ce.", "limits": "There is no silicon channel, gate metal or fixed charge, and the layer was put at the interface by hand. The potentials have no explicit long-range electrostatics. PET-MAD's energies favour large dipoles more than r²SCAN's do, so it probably exaggerates differences between layers. The slab's free faces can set its gap. The melt's height is fixed by an assumed volume for each oxide, which the added thickness mostly repeats.", "note": "This is one small glass. Its step scatters from glass to glass by 0.6 to 1.2 V, depending on the layer, so only the mean of many is a prediction. A state's shares are as the DFT code divides it among the atoms, and another division would give other shares.", "zero_of_the_shifts": "The blank only adds HfO₂ to HfO₂, which should shift nothing, yet its vacuum step lies 0.26 ± 0.05 V from that of the stack with no layer, for an unknown cause. So the zero of these shifts is unsure by about that much, and those from the blank were mostly more negative than the measured ones.", "threshold_shift_of_all_cells_V": {"mean": -0.508, "standard_error": 0.073, "cells": 122, "mean_from_the_stack_with_no_layer": -0.241}, "r2SCAN": {"vacuum_step_hafnia_less_silica_eV": -1.457, "slab_gap_eV": 1.609, "highest_filled_state_shares": {"O": 0.94, "Si": 0.0, "Hf": 0.05, "Ce": 0.01, "B": 0.0}, "lowest_empty_state_shares": {"O": 0.05, "Si": 0.0, "Hf": 0.0, "Ce": 0.95, "B": 0.0}, "threshold_shift_V": -0.929, "largest_force_left_eV_per_angstrom": 0.089, "dopants": {"B": {"effective_coordination_number": 2.98, "oxygen_bond_angstrom": 1.373, "share_of_its_oxygens_on_Si": 0.44, "share_of_its_oxygens_on_Hf": 0.38}, "Ce": {"effective_coordination_number": 5.04, "oxygen_bond_angstrom": 2.255, "share_of_its_oxygens_on_Si": 0.31, "share_of_its_oxygens_on_Hf": 0.62}}, "Si_O_Si_bridges": 42, "oxygens_on_one_Si": 12, "O_O_bonds": 0}, "structure_from_the_learned_potentials": {"cell_angstrom": [10.5, 10.5, 29.0], "elements": "O Si Si Si O O O Si O O O Si Si O Si O Si Si Si O Si O O Si O O O Si Si O O O O O Si O O Si O O Si O O O O Si O O Si O O O O Si O Si O O O Si Si O O Si O O O O O O O O Hf O O Hf O O O O Hf O O Hf Hf O Hf O O O Hf O Hf O O O O O Hf O Hf O O O Hf O O Hf O O Hf Hf O O Hf O O O O Hf Hf O O O O Hf O Hf O O Hf O O O Hf O O O Hf O Hf O O Hf O O O O Ce B O O B O O B O O B O Ce O B O B", "tags": "111000111110010001101110010110011100010110000011001010110000011100100001212122111212211222111112212121112212111121222211221111222212112222221121111111111111111111111", "positions_angstrom": [[1.28, 2.246, 14.918], [3.81, 2.864, 11.376], [6.527, 7.185, 9.301], [1.159, 3.825, 6.105], [6.919, 7.622, 6.12], [6.469, 1.469, 6.342], [10.151, 4.09, 10.024], [9.002, 3.516, 11.046], [6.383, 8.879, 12.688], [7.856, 0.461, 11.336], [4.071, 5.913, 16.473], [8.874, 3.632, 6.43], [10.361, 4.846, 8.605], [5.968, 8.454, 16.288], [3.841, 4.795, 5.909], [1.033, 4.197, 7.691], [7.846, 0.888, 7.019], [7.247, 1.255, 10.025], [4.219, 0.257, 10.07], [4.77, 3.497, 5.51], [7.63, 6.05, 11.755], [10.059, 0.896, 10.201], [2.326, 7.651, 17.608], [8.081, 8.376, 7.004], [1.217, 0.791, 8.341], [8.562, 4.764, 11.966], [1.856, 8.238, 7.522], [2.669, 6.699, 16.279], [0.61, 10.405, 9.533], [8.982, 2.022, 6.724], [10.392, 9.069, 8.974], [5.247, 2.872, 12.166], [5.518, 7.816, 10.404], [4.059, 7.688, 12.832], [2.26, 1.358, 7.239], [3.602, 4.779, 7.508], [3.718, 9.927, 8.732], [9.401, 0.848, 11.681], [2.317, 4.683, 5.316], [7.77, 2.801, 10.219], [2.472, 1.994, 13.844], [7.567, 8.204, 8.564], [1.594, 2.268, 6.09], [10.159, 4.002, 5.479], [4.715, 6.122, 5.587], [6.066, 3.047, 6.393], [2.688, 3.034, 12.573], [5.673, 0.947, 9.895], [0.318, 7.854, 7.998], [0.245, 6.421, 8.771], [1.572, 9.9, 10.758], [8.157, 9.908, 6.463], [2.21, 0.548, 13.148], [4.162, 3.597, 8.45], [9.532, 2.405, 12.128], [5.087, 8.496, 11.798], [7.372, 3.883, 5.868], [3.384, 2.216, 8.051], [7.768, 0.681, 8.605], [3.17, 9.232, 7.356], [5.41, 7.195, 6.597], [3.965, 3.871, 10.056], [7.38, 6.099, 10.139], [1.346, 9.954, 12.374], [5.585, 6.609, 8.112], [2.811, 0.039, 6.462], [4.265, 9.784, 11.362], [9.612, 7.793, 6.877], [8.996, 4.578, 7.753], [4.389, 8.449, 6.665], [5.712, 3.369, 7.964], [2.984, 7.55, 14.879], [4.202, 0.046, 23.255], [1.719, 0.026, 17.939], [5.675, 0.047, 21.87], [5.616, 1.763, 18.418], [2.91, 8.804, 23.627], [8.195, 7.045, 21.676], [3.34, 1.488, 10.635], [4.216, 1.775, 19.844], [3.094, 0.11, 19.505], [8.198, 3.546, 21.677], [10.073, 7.091, 17.919], [4.202, 3.547, 23.258], [6.787, 5.299, 22.162], [1.28, 3.655, 18.072], [0.059, 5.142, 17.424], [5.67, 7.048, 21.868], [0.103, 1.796, 23.678], [0.103, 8.798, 23.681], [7.508, 3.154, 15.879], [9.539, 5.09, 19.3], [8.403, 3.445, 19.594], [9.469, 1.792, 19.116], [2.2, 5.361, 19.959], [2.949, 0.048, 21.669], [5.35, 8.795, 23.683], [1.676, 8.752, 19.937], [9.454, 3.546, 23.258], [7.008, 1.809, 20.088], [1.536, 5.301, 22.156], [1.37, 5.802, 16.076], [9.546, 8.972, 19.531], [7.045, 0.091, 18.158], [1.54, 1.798, 22.155], [0.418, 7.05, 21.865], [4.838, 6.85, 18.749], [6.79, 1.797, 22.163], [6.623, 5.052, 16.146], [9.852, 10.121, 16.959], [5.781, 8.803, 18.43], [8.548, 7.018, 19.483], [5.674, 3.548, 21.871], [4.647, 3.934, 18.674], [1.539, 8.799, 22.154], [0.424, 0.048, 21.864], [0.101, 5.298, 23.681], [5.348, 5.298, 23.684], [7.056, 8.777, 20.05], [2.851, 3.421, 19.479], [9.452, 7.047, 23.258], [8.2, 0.041, 21.677], [4.757, 4.311, 14.017], [8.724, 1.458, 16.041], [6.807, 3.129, 14.012], [8.381, 0.151, 19.588], [2.947, 3.549, 21.674], [9.457, 0.044, 23.257], [8.161, 5.299, 23.631], [8.163, 1.799, 23.632], [0.524, 8.868, 18.161], [2.907, 5.303, 23.627], [7.05, 5.249, 19.957], [5.539, 2.203, 16.366], [6.788, 8.797, 22.161], [2.943, 7.056, 21.672], [0.422, 3.549, 21.865], [2.911, 1.8, 23.626], [4.199, 7.049, 23.256], [5.351, 1.797, 23.684], [3.088, 7.209, 19.589], [8.3, 7.459, 12.302], [8.161, 8.796, 23.634], [5.97, 5.318, 18.093], [1.757, 1.768, 20.051], [7.895, 9.774, 15.606], [10.243, 10.302, 12.598], [3.239, 2.155, 17.025], [0.789, 1.805, 16.951], [4.167, 2.084, 16.028], [3.861, 1.846, 14.704], [7.16, 3.339, 18.005], [7.05, 8.719, 15.543], [1.79, 8.533, 13.039], [4.594, 10.487, 18.066], [2.899, 7.964, 13.57], [4.23, 8.904, 19.88], [7.377, 7.793, 14.503], [5.612, 3.407, 13.401], [7.258, 7.079, 18.07], [5.408, 6.159, 14.661], [9.342, 4.01, 16.442], [7.402, 8.074, 13.138], [6.294, 5.993, 12.648], [8.765, 0.109, 16.228]]}, "structure_after_r2SCAN": {"cell_angstrom": [10.5, 10.5, 29.0], "elements": "O Si Si Si O O O Si O O O Si Si O Si O Si Si Si O Si O O Si O O O Si Si O O O O O Si O O Si O O Si O O O O Si O O Si O O O O Si O Si O O O Si Si O O Si O O O O O O O O Hf O O Hf O O O O Hf O O Hf Hf O Hf O O O Hf O Hf O O O O O Hf O Hf O O O Hf O O Hf O O Hf Hf O O Hf O O O O Hf Hf O O O O Hf O Hf O O Hf O O O Hf O O O Hf O Hf O O Hf O O O O Ce B O O B O O B O O B O Ce O B O B", "tags": "111000111110010001101110010110011100010110000011001010110000011100100001212122111212211222111112212121112212111121222211221111222212112222221121111111111111111111111", "positions_angstrom": [[1.014, 2.293, 14.765], [3.63, 2.853, 11.293], [6.545, 7.172, 9.268], [1.159, 3.825, 6.105], [6.919, 7.622, 6.12], [6.469, 1.469, 6.342], [10.175, 4.064, 10.013], [9.013, 3.507, 11.024], [6.348, 8.816, 12.682], [7.784, 0.481, 11.295], [3.999, 5.812, 16.266], [8.874, 3.632, 6.43], [10.361, 4.846, 8.605], [5.819, 8.438, 15.923], [3.841, 4.795, 5.909], [1.033, 4.197, 7.691], [7.846, 0.888, 7.019], [7.202, 1.302, 9.986], [4.204, 0.316, 10.019], [4.77, 3.497, 5.51], [7.656, 6.03, 11.639], [10.024, 0.886, 10.18], [2.216, 7.598, 17.27], [8.081, 8.376, 7.004], [1.217, 0.791, 8.341], [8.606, 4.778, 11.93], [1.856, 8.238, 7.522], [2.618, 6.61, 16.002], [0.592, 10.411, 9.519], [8.982, 2.022, 6.724], [10.392, 9.069, 8.974], [5.062, 2.754, 12.057], [5.558, 7.852, 10.343], [3.976, 7.691, 12.582], [2.26, 1.358, 7.239], [3.602, 4.779, 7.508], [3.718, 9.927, 8.732], [9.336, 0.832, 11.642], [2.317, 4.683, 5.316], [7.758, 2.832, 10.199], [2.242, 2.056, 13.74], [7.567, 8.204, 8.564], [1.594, 2.268, 6.09], [10.159, 4.002, 5.479], [4.715, 6.122, 5.587], [6.066, 3.047, 6.393], [2.474, 3.061, 12.444], [5.62, 1.07, 9.803], [0.318, 7.854, 7.998], [0.245, 6.421, 8.771], [1.547, 9.894, 10.739], [8.157, 9.908, 6.463], [2.099, 0.562, 13.108], [4.162, 3.597, 8.45], [9.507, 2.38, 12.106], [5.09, 8.539, 11.704], [7.372, 3.883, 5.868], [3.384, 2.216, 8.051], [7.768, 0.681, 8.605], [3.17, 9.232, 7.356], [5.41, 7.195, 6.597], [3.864, 3.894, 10.027], [7.404, 6.044, 10.033], [1.262, 9.95, 12.335], [5.585, 6.609, 8.112], [2.811, 0.039, 6.462], [4.354, 9.89, 11.334], [9.612, 7.793, 6.877], [8.996, 4.578, 7.753], [4.389, 8.449, 6.665], [5.712, 3.369, 7.964], [3.037, 7.468, 14.651], [4.12, 0.057, 22.846], [1.573, -0.011, 17.49], [5.593, 0.058, 21.461], [5.525, 1.802, 18.13], [2.828, 8.814, 23.218], [8.113, 7.056, 21.266], [3.213, 1.472, 10.55], [4.129, 1.756, 19.538], [2.989, 0.132, 19.076], [8.116, 3.557, 21.267], [9.94, 7.133, 17.473], [4.12, 3.557, 22.848], [6.704, 5.31, 21.752], [1.059, 3.696, 17.71], [-0.068, 5.193, 16.994], [5.588, 7.058, 21.458], [0.021, 1.807, 23.269], [0.021, 8.808, 23.271], [7.409, 3.199, 15.58], [9.452, 5.131, 18.885], [8.334, 3.492, 19.224], [9.398, 1.834, 18.722], [2.128, 5.359, 19.523], [2.867, 0.058, 21.26], [5.268, 8.806, 23.274], [1.6, 8.76, 19.547], [9.372, 3.557, 22.849], [6.974, 1.81, 19.692], [1.454, 5.312, 21.746], [1.327, 5.743, 15.685], [9.488, 8.92, 19.272], [6.934, 0.114, 17.778], [1.458, 1.809, 21.745], [0.336, 7.061, 21.456], [4.779, 6.878, 18.441], [6.708, 1.807, 21.754], [6.546, 5.093, 15.817], [9.519, 10.161, 16.939], [5.66, 8.835, 18.061], [8.445, 7.03, 19.097], [5.592, 3.558, 21.461], [4.642, 3.943, 18.459], [1.457, 8.81, 21.744], [0.341, 0.059, 21.455], [0.019, 5.309, 23.271], [5.266, 5.309, 23.274], [6.975, 8.815, 19.637], [2.772, 3.411, 19.012], [9.37, 7.058, 22.848], [8.118, 0.051, 21.268], [4.665, 4.357, 13.764], [8.573, 1.474, 15.808], [6.706, 3.127, 13.737], [8.32, 0.119, 19.161], [2.865, 3.56, 21.264], [9.375, 0.055, 22.847], [8.079, 5.31, 23.222], [8.081, 1.81, 23.223], [0.412, 8.841, 17.85], [2.825, 5.314, 23.217], [6.992, 5.284, 19.575], [5.373, 2.352, 16.129], [6.706, 8.808, 21.751], [2.861, 7.067, 21.262], [0.34, 3.56, 21.456], [2.829, 1.811, 23.217], [4.117, 7.06, 22.846], [5.269, 1.807, 23.274], [3.012, 7.201, 19.216], [8.292, 7.467, 12.136], [8.079, 8.807, 23.224], [5.865, 5.343, 17.75], [1.644, 1.769, 19.579], [7.747, 9.796, 15.346], [10.154, 10.259, 12.552], [3.131, 2.327, 16.977], [0.482, 1.81, 16.803], [3.99, 2.25, 15.905], [3.606, 2.001, 14.62], [7.086, 3.378, 17.664], [6.982, 8.68, 15.293], [1.717, 8.529, 12.985], [4.488, 10.542, 17.665], [2.863, 7.939, 13.377], [4.13, 8.942, 19.472], [7.474, 7.717, 14.375], [5.482, 3.399, 13.198], [7.164, 7.112, 17.681], [5.324, 6.213, 14.398], [9.227, 4.045, 16.035], [7.42, 8.023, 13.027], [6.286, 5.984, 12.467], [8.527, 0.136, 16.062]]}, "run_times": ["melt and quench of 2 cells with the learned potential PET-MAD, 64 runs (165 atoms): 2,127 to 4,550 s each on 4 vCPUs (AMD EPYC, Intel Xeon).", "r²SCAN relaxation, 126 runs (165 atoms): 375 to 9,217 s each on 16 vCPUs (AMD EPYC, Intel Xeon).", "HSE06 single point, 3 runs (165 atoms): 893 to 955 s each on 16 vCPUs (Intel Xeon).", "r²SCAN relaxation, with no result as it passed its time limit: 21,604 s on 16 vCPUs (Intel Xeon)."]}